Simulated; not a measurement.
{"formula": "As4S3", "space_group": "Pnma", "property": "electric field gradients and quadrupole couplings", "method": {"name": "r²SCAN+rVV10", "program": "dft", "known_error": "In our tests on 74 crystals, 83 quadrupole couplings of various elements lay typically 10% from the measured ones, and within 25% four times in five, though small ones can be far off."}, "notes": ["The gradients are for atoms at rest. Vzz is the tensor's principal value of largest size. A coupling is the size of eQVzz/h, for the isotope's tabulated quadrupole moment Q (Stone, IAEA, INDC(NDS)-0833, 2021). A site's number counts its element's sites in the structure's order.", "The remaining notes are on the crystal's structure and ground state.", "In a crystal of molecules, the gap in r²SCAN+rVV10 was typically 35 to 45% narrower than by G₀W₀ in our tests."], "caution": "Some of these results are doubtful; see the notes after them.", "structure": {"cell": {"a": 9.148, "b": 7.949, "c": 10.197}, "sites": [["As", "4c", 0.02, 0.25, 0.0722], ["As", "4c", 0.1577, 0.25, 0.5593], ["As", "8d", 0.1483, 0.5929, 0.7805], ["S", "4c", 0.3963, 0.25, 0.6149], ["S", "8d", 0.1655, 0.0375, 0.4134]], "relaxed_in": "r²SCAN+rVV10", "starting_structure": "a measured one from the Crystallography Open Database"}, "values": {"sites": {"As1": {"Vzz_1e21_V_per_m2": 17.7, "asymmetry": 0.19, "Vzz_axis": "at 25° to its shortest bond (to S)", "isotope": "75As", "quadrupole_coupling_size_MHz": 133, "highest_NQR_line_MHz": 67.1}, "As2": {"Vzz_1e21_V_per_m2": -20.2, "asymmetry": 0.01, "Vzz_axis": "at 60° to its shortest bond (to S)", "isotope": "75As", "quadrupole_coupling_size_MHz": 152, "highest_NQR_line_MHz": 76.1}, "As3": {"Vzz_1e21_V_per_m2": 17.7, "asymmetry": 0.25, "Vzz_axis": "at 22° to its shortest bond (to S)", "isotope": "75As", "quadrupole_coupling_size_MHz": 133, "highest_NQR_line_MHz": 67.3}, "S1": {"Vzz_1e21_V_per_m2": -18.4, "asymmetry": 0.87, "isotope": "33S", "quadrupole_coupling_size_MHz": 30.9, "highest_NQR_line_MHz": 17.3}, "S2": {"Vzz_1e21_V_per_m2": -17.1, "asymmetry": 0.91, "isotope": "33S", "quadrupole_coupling_size_MHz": 28.8, "highest_NQR_line_MHz": 16.3}}}, "ground_state": {"method": "r²SCAN+rVV10", "program": "dft", "energy_above_hull_meV_per_atom": 16, "magnetic_order": "none"}, "notes_on_the_results": {"notes": ["By Löwdin's projections, As1's p orbital along the axis of Vzz holds 0.79 electrons, and the two across it 1.13 each on average; As2's p orbital along the axis of Vzz holds 1.17 electrons, and the two across it 0.83 each on average; As3's p orbital along the axis of Vzz holds 0.80 electrons, and the two across it 1.13 each on average. These counts move charge from anions to cations, so they compare only between sites with like neighbours, and to about 0.03 electron. In our tests such counts followed large changes of a gradient, but not always those of about 10%.", "Where the asymmetry is near 1, Vzz's sign and axis say little."]}, "run_times": {"this_property": ["r²SCAN+rVV10 single point with electric field gradients (28 atoms, 54 k-points): 16 s on 16 vCPUs (Intel Xeon).", "r²SCAN+rVV10 single point (28 atoms, 54 k-points): 15 s on 16 vCPUs (AMD EPYC).", "Together these used 8.3 vCPU-minutes."]}}